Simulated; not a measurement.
{"material": "amorphous Si₆₁Al₂₃Ge₁₆ oxide", "family": "silicate glasses and oxynitrides", "design": {"base": "Si", "second": "Al", "second_percent": 23, "third": "Ge", "third_percent": 16, "fourth": null, "fourth_percent": 0, "nitrogen": 0}, "nominal_atomic_percent": {"Al": 7.97, "Ge": 5.55, "O": 65.34, "Si": 21.14}, "method": "One cell of this glass, which learned potentials quenched from the melt and DFT then relaxed. One cell's values scatter about the glass's. Springs kept the hot anions from pairing. So fast a quench leaves more disorder than a real glass has, and the composition may really crystallise or unmix. VASP then calculated the cells in r²SCAN+rVV10 at one k-point, without spin. A cell counts as relaxed if no force is over 0.15 eV/Å. A learned potential proposes how the ions follow a strain or a field, and directions in which it slides are pinned. That can leave one cell's modulus a fifth too high. The moduli are Voigt's averages, an upper bound. Neighbours are counted within 1.32 times the cation's usual distance to its three nearest anions, and their means are over the cations. The mean bond length averages each kind of bond's median. The formation energy is from the elements' crystals and molecules, whose runs had their own cutoff and k-meshes, with no correction. The electrons' responses are plain r²SCAN's. The spectrum is of independent electrons on a finer mesh, with the empty bands raised by HSE06's shift. Tauc's line is fitted where α is 30,000 to 200,000 per cm, and no gap is given where it ends well below the cells' lowest transitions. The index is at 633 nm, from ε∞ in a finite field, with that spectrum's dispersion.", "check_against_measurements": {"summary": "Against measurements on dense films and bulk glasses of oxides and oxynitrides, this method's mean error, and its root-mean-square error in a change, were: density 1% low and 5% (45 cases); Young's modulus 18% low and 21% (29 cases); index 1% high and 3% (34 cases); dielectric constant κ 3% low and 37% (76 cases); Tauc gap 13% low and 23% (31 cases, and 1 with no value). Over amorphous materials of all sorts, they were 1% high and 2% for 50 bond lengths, and 1% high and 13% for 53 coordination numbers. No formation energy or thermal conductivity was compared.", "properties": {"density": {"bar": "met", "least_change_taken_as_resolved": "12%"}, "Young's modulus": {"bar": "missed, with an error in a change of 21% (23% among films), against a bar of 11% and 64% for predicting no change", "least_change_taken_as_resolved": "26%"}, "refractive index": {"bar": "missed, with an error in a change of 4.1% among films, against a bar of 3.5% and 19% for predicting no change", "least_change_taken_as_resolved": "7%"}, "dielectric constant κ": {"bar": "missed, with an error in a change of 37% (45% among films), against a bar of 15% and 90% for predicting no change", "least_change_taken_as_resolved": "57%"}, "Tauc gap": {"bar": "missed, with an error in a change of 23%, against a bar of 9% and 39% for predicting no change", "least_change_taken_as_resolved": "26%"}, "mean bond length": {"bar": "missed, with an error in a change of 2.7% among films, against a bar of 2% and 22% for predicting no change", "least_change_taken_as_resolved": "4%"}, "mean coordination number": {"bar": "missed, with an error in a change of 13% (15% among films), against a bar of 10% and 69% for predicting no change", "least_change_taken_as_resolved": "17%"}}}, "atoms_in_the_cell": {"Al": 8, "Ge": 5, "O": 66, "Si": 22}, "density_g_per_cm3": 2.583, "youngs_modulus_gpa": 80.83, "mean_coordination": 4.029, "mean_bond_length_angstrom": 1.668, "formation_energy_ev_per_atom": -2.797, "bulk_modulus_gpa": 49.079, "shear_modulus_gpa": 32.978, "failures": [], "structure_from_the_learned_potential": {"cubic_cell_side_angstrom": 11.344, "positions_angstrom": {"Al": [[6.436, 7.381, 10.134], [6.433, 2.08, 8.516], [9.267, 1.568, 10.442], [4.225, 11.151, 2.437], [5.971, 9.619, 4.355], [8.769, 3.67, 8.294], [5.793, 10.325, 7.2], [5.27, 1.345, 6.084]], "Ge": [[10.084, 10.747, 6.107], [6.207, 4.554, 10.134], [6.8, 3.849, 5.912], [1.191, 5.252, 5.661], [11.253, 5.009, 9.927]], "O": [[5.635, 10.943, 5.516], [4.39, 10.91, 0.726], [10.777, 5.36, 5.869], [4.323, 9.576, 7.622], [9.826, 6.258, 10.552], [7.613, 4.662, 9.149], [1.683, 2.518, 1.632], [8.099, 1.051, 3.358], [4.365, 9.49, 3.531], [3.767, 1.053, 9.86], [9.527, 0.031, 11.208], [0.366, 10.87, 8.799], [8.725, 5.038, 1.375], [1.828, 3.676, 5.956], [9.426, 10.347, 2.319], [4.159, 7.107, 5.025], [7.573, 7.156, 0.077], [7.013, 10.047, 3.097], [5.489, 8.735, 9.783], [6.36, 2.363, 4.893], [10.289, 6.749, 8.032], [10.37, 4.208, 8.726], [2.441, 4.988, 1.606], [0.992, 8.427, 8.206], [5.376, 6.015, 9.969], [7.167, 3.218, 2.584], [5.84, 3.053, 7.14], [1.204, 6.048, 9.46], [1.903, 6.291, 6.88], [5.895, 0.653, 7.731], [6.102, 6.884, 7.043], [8.389, 3.869, 6.567], [6.443, 4.176, 0.444], [0.771, 6.919, 1.587], [6.476, 8.009, 4.805], [1.464, 5.722, 3.993], [6.108, 5.218, 5.068], [0.262, 10.436, 5.293], [2.568, 0.265, 2.713], [2.162, 8.725, 4.813], [7.907, 7.456, 8.845], [0.033, 8.699, 3.29], [1.271, 1.633, 7.534], [3.119, 9.85, 9.981], [5.361, 2.982, 9.685], [3.036, 3.461, 10.905], [1.931, 0.345, 0.134], [8.116, 2.084, 9.017], [8.824, 10.5, 4.961], [8.661, 2.645, 0.328], [3.286, 7.478, 8.826], [5.4, 1.03, 2.931], [9.995, 9.52, 7.364], [11.126, 7.858, 5.67], [3.125, 3.186, 8.299], [10.713, 1.798, 9.485], [0.004, 0.565, 1.792], [3.586, 1.715, 6.132], [3.065, 7.349, 2.687], [10.185, 8.726, 9.721], [9.639, 7.478, 1.653], [7.212, 9.345, 7.214], [8.608, 7.13, 6.244], [0.464, 4.158, 11.315], [11.222, 9.423, 0.799], [10.184, 0.879, 7.029]], "Si": [[11.099, 8.168, 1.81], [6.705, 1.856, 3.317], [2.47, 2.532, 6.931], [7.453, 7.783, 7.198], [4.052, 8.902, 9.052], [3.342, 11.161, 10.886], [7.806, 3.691, 1.169], [3.697, 2.643, 9.698], [1.92, 6.215, 2.503], [1.903, 3.779, 0.684], [5.689, 6.769, 5.449], [8.863, 6.476, 0.698], [1.834, 7.045, 8.315], [0.575, 8.942, 4.765], [11.119, 9.416, 8.547], [9.499, 7.345, 9.298], [1.572, 0.891, 1.626], [10.182, 6.781, 6.391], [11.316, 1.014, 8.245], [3.444, 8.185, 4.014], [10.373, 10.813, 1.098], [8.368, 10.803, 3.408]]}}, "structure_relaxed_by_dft": {"cubic_cell_side_angstrom": 11.314, "positions_angstrom": {"Al": [[6.419, 7.387, 10.11], [6.422, 2.06, 8.516], [9.247, 1.569, 10.417], [4.203, 11.106, 2.439], [5.963, 9.599, 4.343], [8.756, 3.653, 8.266], [5.779, 10.292, 7.185], [5.275, 1.34, 6.086]], "Ge": [[10.035, 10.718, 6.108], [6.19, 4.562, 10.099], [6.79, 3.831, 5.891], [1.189, 5.235, 5.633], [11.227, 4.991, 9.911]], "O": [[5.646, 10.92, 5.503], [4.363, 10.877, 0.724], [10.747, 5.327, 5.848], [4.298, 9.543, 7.573], [9.799, 6.232, 10.539], [7.59, 4.65, 9.1], [1.704, 2.517, 1.646], [8.076, 1.04, 3.338], [4.351, 9.484, 3.532], [3.765, 1.049, 9.829], [9.487, 0.016, 11.16], [0.366, 10.846, 8.778], [8.706, 5.036, 1.397], [1.849, 3.663, 5.908], [9.414, 10.31, 2.313], [4.137, 7.09, 5.014], [7.549, 7.141, 0.081], [6.992, 10.008, 3.066], [5.478, 8.743, 9.743], [6.348, 2.345, 4.878], [10.26, 6.724, 8.018], [10.344, 4.199, 8.701], [2.468, 4.987, 1.597], [0.996, 8.404, 8.189], [5.353, 6.025, 9.947], [7.147, 3.212, 2.582], [5.839, 3.015, 7.122], [1.209, 6.03, 9.449], [1.894, 6.267, 6.861], [5.884, 0.633, 7.737], [6.075, 6.858, 7.034], [8.382, 3.845, 6.541], [6.434, 4.17, 0.437], [0.773, 6.903, 1.556], [6.455, 7.991, 4.796], [1.457, 5.733, 3.97], [6.082, 5.197, 5.055], [0.244, 10.419, 5.294], [2.541, 0.234, 2.702], [2.16, 8.72, 4.829], [7.883, 7.438, 8.831], [0.056, 8.681, 3.282], [1.256, 1.629, 7.491], [3.092, 9.823, 9.941], [5.345, 2.984, 9.655], [3.027, 3.458, 10.869], [1.912, 0.358, 0.122], [8.107, 2.076, 9.004], [8.779, 10.46, 4.953], [8.653, 2.646, 0.332], [3.293, 7.446, 8.803], [5.376, 1.025, 2.906], [9.955, 9.487, 7.363], [11.091, 7.833, 5.661], [3.108, 3.178, 8.264], [10.704, 1.808, 9.482], [11.299, 0.59, 1.773], [3.587, 1.685, 6.112], [3.053, 7.365, 2.671], [10.167, 8.693, 9.718], [9.618, 7.481, 1.655], [7.195, 9.315, 7.195], [8.577, 7.089, 6.229], [0.461, 4.148, 11.311], [11.22, 9.415, 0.79], [10.127, 0.882, 7.034]], "Si": [[11.086, 8.158, 1.802], [6.683, 1.847, 3.304], [2.466, 2.515, 6.894], [7.434, 7.753, 7.185], [4.034, 8.88, 9.012], [3.32, 11.133, 10.847], [7.793, 3.689, 1.173], [3.686, 2.64, 9.663], [1.923, 6.214, 2.48], [1.91, 3.777, 0.691], [5.665, 6.748, 5.438], [8.839, 6.47, 0.711], [1.836, 7.02, 8.296], [0.571, 8.925, 4.769], [11.092, 9.388, 8.539], [9.474, 7.319, 9.284], [1.559, 0.895, 1.623], [10.153, 6.746, 6.376], [11.285, 1.018, 8.229], [3.428, 8.18, 4.012], [10.343, 10.788, 1.081], [8.347, 10.762, 3.393]]}}, "run_times": ["melt and quench on the learned potential PET-MAD-S 1.6 (with VASP's single points, to correct its pressure), 6 runs (98 to 101 atoms): 7,199 to 15,813 s each on 4 vCPUs (AMD EPYC, Intel Xeon).", "r²SCAN+rVV10 relaxation in VASP, 6 runs (98 to 101 atoms): 493 to 1,123 s each on 16 vCPUs (AMD EPYC, Intel Xeon).", "r²SCAN response to a field in VASP, 4 runs (98 to 101 atoms): 991 to 2,062 s each on 16 vCPUs (AMD EPYC, Intel Xeon).", "r²SCAN+rVV10 force constants in VASP, 4 runs (98 to 101 atoms): 842 to 1,354 s each on 16 vCPUs (AMD EPYC, Intel Xeon).", "r²SCAN+rVV10 elastic constants in VASP, 6 runs (98 to 101 atoms): 1,732 to 3,555 s each on 16 vCPUs (AMD EPYC).", "HSE06 levels in VASP, 4 runs (98 to 101 atoms): 195 to 227 s each on 16 vCPUs (AMD EPYC).", "r²SCAN optical spectrum in VASP, 4 runs (98 to 101 atoms): 564 to 885 s each on 16 vCPUs (AMD EPYC).", "r²SCAN response to a field in VASP (again, by damped steps, as the Born charges had missed their sum rule), 2 runs (98 to 101 atoms): 1,531 to 2,455 s each on 16 vCPUs (AMD EPYC, Intel Xeon)."]}